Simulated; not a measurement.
{"material": "Immm CsS(011) on Fd-3m MgAl₂O₄(110)", "family": "junctions of semiconductors and insulators", "design": {"substrate": "MgAl2O4", "film": "CsS", "fit": 1}, "method": "One abrupt interface between two stoichiometric slabs in vacuum, at 0 K, with the film strained to the substrate. Indices are on the axes of each space group's standard setting. Each crystal was relaxed beforehand in r²SCAN+rVV10 in VASP. The learned potential PET-MAD ranked its faces and endings, and with D3 chose the arrangement, and but for magnetic metals and some other magnets set the film's thinning and inner displacements and each slab's far face, which DFT holds as they are. r²SCAN+rVV10 in our DFT code (PAW, 480 eV, dipole correction) relaxed up to 6 Å on each side of the interface, and the same atoms of each slab alone, for up to three pairs of endings. The values are those of the pair with the highest work of separation less the cost of its two cuts, which is the potential's less what the bare slabs gain in DFT. Band edges are those of the unstrained bulk crystals in HSE06, plus any spin–orbit shift from r²SCAN in VASP, lined up by the atoms' potentials in each slab's middle, and followed to the interface along any field there.", "check_against_measurements": {"summary": "The valence offsets were compared with published measurements on 103 pairs, whatever face was measured, and the conduction offsets on 40, many of them derived from measured gaps. They were 0.91 and 0.93 eV off (root mean square). Half of the valence offsets were within 0.38 eV, but 19 missed by over 1 eV, and the worst by 3.9 eV. Sorted afterwards, those with a face that is said to be made neutral by a partly filled plane, or with a warning of a field, did no better than predicting no change, and those with a gap of over 6 eV were about 1.2 eV off. The work and the dipole are unchecked. About a fifth of the library was added after this comparison: most of its magnets, ordered alloys and semimetals, every crystal of over 24 atoms, and those with Pr, Nd or a noble gas.", "properties": {"valence offset": {"bar": "missed, with a mean error in a change of 0.92 eV, against a bar of 0.35 and 1.76 for predicting no change", "least_change_taken_as_resolved": "0.95 eV"}, "conduction offset": {"bar": "missed, with a mean error in a change of 0.70 eV, against a bar of 0.35 and 1.42 for predicting no change", "least_change_taken_as_resolved": "0.95 eV"}}}, "known_limit": "Our DFT code often warns that a k-mesh, which is shifted off Γ, lacks the crystal's symmetry. For 107 bulk crystals with that warning, the HSE06 gaps were within 0.1 eV of VASP's. Its effect on the slabs is untested.", "warnings": ["Nothing tests how far the two crystals would react in time, or whether this interface could be grown. Other faces, endings or oxygen contents can give very different values."], "caution": "Some of these results are doubtful; see the notes after them.", "substrate": {"formula": "MgAl2O4", "space_group": "Fd-3m", "lattice_lengths_A": [8.062, 8.062, 8.062], "face": "(110)", "cells_in_the_ending": 1, "outer_planes_before_relaxing": "AlO, O at 0.3 Å, Mg₂Al₂O₄ at 1.6 Å, Al₂O₂ at 2.9 Å (the cut goes through a plane of Al₂O₂, and leaves it partly filled, with AlO)", "on_the_relaxed_bare_face": "each element's outermost atom lies at a depth of 0.0 Å for O, 0.3 Å for Al and 1.1 Å for Mg", "hse06_gap_eV": 7.27, "r2scan_rvv10_gap_without_spin_orbit_coupling_eV": 6.22, "spin_orbit_coupling_included": false, "bare_ionisation_energy_eV": 8.22, "bare_electron_affinity_eV": 0.95}, "film": {"formula": "CsS", "space_group": "Immm", "lattice_lengths_A": [5.132, 7.331, 8.886], "face": "(011)", "cells_in_the_ending": 1, "outer_planes_before_relaxing": "Cs, S at 0.5 Å, S at 2.1 Å, Cs at 2.7 Å", "on_the_relaxed_bare_face": "each element's outermost atom lies at a depth of 0.0 Å for Cs and 0.4 Å for S", "note": "The lattice lengths are the unstrained crystal's, and the bare levels the strained film's.", "hse06_gap_eV": 2.7, "r2scan_rvv10_gap_without_spin_orbit_coupling_eV": 1.91, "spin_orbit_coupling_included": true, "bare_ionisation_energy_eV": 3.44, "bare_electron_affinity_eV": 0.74}, "fit": "3 cells of CsS(011) on 2 of MgAl₂O₄(110), with [31-1] along [1-1-2], in 91.9 Å² and 244 atoms; the film is strained by +4.7% and −1.0% in the plane and −1.0% along its normal", "values": {"valence_offset_eV": 3.45, "conduction_offset_eV": -1.12, "work_of_separation_J_per_m2": 0.54, "shortest_distance_across_A": 2.44, "interface_dipole_eV": -1.33, "alignment": "straddling (type I), with the lower conduction edge in CsS and the higher valence edge in CsS"}, "standard_errors": {}, "definitions": {"valence_offset_eV": "The film's valence edge less the substrate's.", "conduction_offset_eV": "The film's conduction edge less the substrate's.", "work_of_separation_J_per_m2": "The energy to part the interface into two relaxed slabs, with the film still strained.", "shortest_distance_across_A": "The shortest distance between an atom of the substrate and one of the film.", "interface_dipole_eV": "How far joining raises the film's levels against the substrate's, from where a common vacuum level puts them."}, "search": ["the learned potential PET-MAD, with D3's dispersion, relaxed 32 placings, and has a work of separation of 0.55 J/m² for this one", "MgAl₂O₄ ends, before relaxing and in one cell of its face, in AlO, O at 0.3 Å, Mg₂Al₂O₄ at 1.6 Å, Al₂O₂ at 2.9 Å (the cut goes through a plane of Al₂O₂, and leaves it partly filled, with AlO)", "CsS ends, before relaxing and in one cell of its face, in Cs, S at 0.5 Å, S at 2.1 Å, Cs at 2.7 Å"], "other_endings": [], "bonding": "shortest distance across 2.44 Å (S–Al, the film's atom first); contacts within 1.17 times their covalent radii and 0.7 Å of both atoms' shortest: S–Al 1.1 per nm² at 2.44 Å, S–Mg 1.1 per nm² at 2.68 Å, Cs–O 10.9 per nm² at 2.98–3.62 Å, Cs–Al 3.3 per nm² at 3.31–3.69 Å, Cs–Mg 2.2 per nm² at 3.65–3.71 Å", "structure": {"cell_A": [[5.7, 8.062, 0.0], [-5.7, 8.062, 0.0], [0.0, 0.0, 56.0]], "symbols": "O Al O Mg Mg Al Al O O O O O O Al Al O O Mg Mg Al Al O O O O O O Al Al O O Mg Mg Al Al O O O O O O Al Al O O Mg Mg Al Al O O O O O O Al Al O O Mg Mg Al Al O O O O O O Al Al O O Mg Mg Al Al O O O O O O Al Al O O Mg Mg Al Al O O O O O Al O O Al O Mg Mg Al Al O O O O O O Al Al O O Mg Mg Al Al O O O O O O Al Al O O Mg Mg Al Al O O O O O O Al Al O O Mg Mg Al Al O O O O O O Al Al O O Mg Mg Al Al O O O O O O Al Al O O Mg Mg Al Al O O O O O O Al Al O O Mg Mg Al Al O O O O O Al O Cs S S Cs Cs S S Cs Cs S S Cs Cs S S Cs Cs S S Cs Cs S S Cs Cs S S Cs Cs S S Cs Cs S S Cs Cs S S Cs Cs S S Cs Cs S S Cs", "substrate_atoms": 196, "positions_from_the_learned_potential_A": [[-2.0, 12.61, 7.56], [-2.69, 11.06, 7.9], [-2.77, 9.26, 7.77], [2.95, 5.98, 8.76], [-0.22, 4.13, 8.81], [-4.13, 8.95, 9.04], [-1.53, 8.94, 9.18], [-1.49, 10.8, 9.23], [4.38, 7.2, 9.08], [1.48, 2.97, 8.83], [1.4, 7.17, 8.97], [-2.92, 9.21, 10.38], [0.07, 0.91, 10.1], [0.06, 15.05, 10.25], [-2.83, 11.1, 10.53], [2.86, 4.9, 10.51], [0.0, 5.12, 10.48], [0.01, 1.99, 11.77], [-2.85, 7.97, 11.87], [-1.41, 13.12, 11.8], [1.42, 5.05, 11.79], [1.26, 6.92, 11.79], [1.56, 3.14, 11.82], [4.46, 6.94, 11.82], [-1.56, 11.19, 11.88], [-0.0, 13.21, 13.08], [2.85, 4.93, 13.08], [-2.85, 11.08, 13.23], [-0.0, 15.12, 13.23], [-0.0, 0.9, 13.38], [-2.85, 9.18, 13.38], [2.85, 6.05, 14.66], [-0.0, 12.09, 14.66], [-4.28, 9.07, 14.66], [-1.43, 9.07, 14.66], [-1.58, 10.98, 14.66], [4.43, 7.16, 14.66], [1.58, 2.91, 14.66], [1.27, 7.16, 14.66], [-2.85, 9.18, 15.93], [-0.0, 8.96, 15.93], [-0.0, 7.05, 16.08], [-2.85, 11.08, 16.08], [2.85, 4.93, 16.23], [-0.0, 13.21, 16.23], [-0.0, 10.08, 17.51], [-2.85, 8.06, 17.51], [-1.43, 13.1, 17.51], [1.43, 5.04, 17.51], [1.27, 6.95, 17.51], [1.58, 3.13, 17.51], [4.43, 6.95, 17.51], [-1.58, 11.19, 17.51], [-0.0, 5.15, 18.78], [2.85, 4.93, 18.78], [-2.85, 11.08, 18.93], [-0.0, 7.05, 18.93], [-0.0, 8.96, 19.08], [-2.85, 9.18, 19.08], [2.85, 6.05, 20.36], [0.0, 4.03, 20.36], [-4.28, 9.07, 20.36], [-1.43, 9.07, 20.36], [-1.58, 10.98, 20.36], [4.43, 7.16, 20.36], [1.58, 2.91, 20.36], [1.27, 7.16, 20.36], [-2.85, 9.18, 21.63], [-0.0, 0.9, 21.63], [-0.0, 7.05, 21.78], [-2.85, 11.08, 21.78], [2.85, 4.93, 21.93], [-0.0, 5.15, 21.93], [0.0, 2.03, 23.19], [-2.84, 7.98, 23.13], [-1.41, 13.11, 23.22], [1.42, 5.05, 23.22], [1.24, 6.91, 23.22], [1.58, 3.15, 23.2], [4.46, 6.93, 23.21], [-1.55, 11.21, 23.19], [-0.01, 5.09, 24.53], [2.87, 4.93, 24.51], [-2.81, 11.14, 24.57], [-0.03, 6.95, 24.77], [-0.02, 1.02, 24.89], [-2.81, 9.25, 24.6], [2.91, 5.96, 26.24], [-0.0, 3.99, 26.13], [-4.14, 9.04, 25.81], [-1.56, 8.93, 25.91], [-1.42, 10.87, 26.05], [4.36, 7.25, 26.01], [1.6, 2.9, 26.04], [1.35, 7.15, 26.02], [-2.91, 9.18, 27.18], [-2.7, 11.03, 27.35], [3.0, 4.66, 27.73], [-2.0, 4.55, 7.56], [3.01, 11.06, 7.9], [2.93, 9.26, 7.77], [-2.75, 5.98, 8.76], [-0.22, 12.19, 8.81], [1.57, 8.95, 9.04], [4.17, 8.94, 9.18], [-1.49, 2.74, 9.23], [-1.32, 7.2, 9.08], [1.48, 11.03, 8.83], [-4.3, 7.17, 8.97], [2.78, 9.21, 10.38], [0.07, 8.97, 10.1], [0.06, 6.99, 10.25], [2.87, 11.1, 10.53], [-2.84, 4.9, 10.51], [0.0, 13.18, 10.48], [0.01, 10.05, 11.77], [2.85, 7.97, 11.87], [-1.41, 5.06, 11.8], [1.42, 13.11, 11.79], [-4.44, 6.92, 11.79], [1.56, 11.2, 11.82], [-1.24, 6.94, 11.82], [-1.56, 3.13, 11.88], [-0.0, 5.15, 13.08], [-2.85, 4.93, 13.08], [2.85, 11.08, 13.23], [-0.0, 7.05, 13.23], [0.0, 8.96, 13.38], [2.85, 9.18, 13.38], [-2.85, 6.05, 14.66], [-0.0, 4.03, 14.66], [1.43, 9.07, 14.66], [4.28, 9.07, 14.66], [-1.58, 2.91, 14.66], [-1.27, 7.16, 14.66], [1.58, 10.98, 14.66], [-4.43, 7.16, 14.66], [2.85, 9.18, 15.93], [-0.0, 0.9, 15.93], [0.0, 15.12, 16.08], [2.85, 11.08, 16.08], [-2.85, 4.93, 16.23], [-0.0, 5.15, 16.23], [-0.0, 2.02, 17.51], [2.85, 8.06, 17.51], [-1.43, 5.04, 17.51], [1.43, 13.1, 17.51], [-4.43, 6.95, 17.51], [1.58, 11.19, 17.51], [-1.27, 6.95, 17.51], [-1.58, 3.13, 17.51], [-0.0, 13.21, 18.78], [-2.85, 4.93, 18.78], [2.85, 11.08, 18.93], [0.0, 15.12, 18.93], [-0.0, 0.9, 19.08], [2.85, 9.18, 19.08], [-2.85, 6.05, 20.36], [-0.0, 12.09, 20.36], [1.43, 9.07, 20.36], [4.28, 9.07, 20.36], [-1.58, 2.91, 20.36], [-1.27, 7.16, 20.36], [1.58, 10.98, 20.36], [-4.43, 7.16, 20.36], [2.85, 9.18, 21.63], [0.0, 8.96, 21.63], [-0.0, 15.12, 21.78], [2.85, 11.08, 21.78], [-2.85, 4.93, 21.93], [-0.0, 13.21, 21.93], [-0.01, 10.04, 23.25], [2.85, 7.94, 23.09], [-1.43, 5.05, 23.21], [1.42, 13.12, 23.2], [-4.45, 6.95, 23.2], [1.55, 11.2, 23.14], [-1.26, 6.92, 23.22], [-1.58, 3.14, 23.16], [0.0, 13.2, 24.53], [-2.87, 4.91, 24.5], [2.82, 11.08, 24.49], [-0.02, 15.07, 24.73], [-0.03, 8.88, 24.87], [2.87, 9.15, 24.56], [-3.0, 6.0, 26.21], [0.2, 12.1, 26.12], [1.56, 8.91, 25.81], [4.11, 9.01, 25.83], [-1.61, 2.88, 25.92], [-1.38, 7.14, 26.05], [1.51, 10.74, 25.81], [-4.38, 7.29, 25.95], [2.81, 9.24, 27.23], [2.75, 11.12, 27.19], [1.8, 12.64, 27.36], [-0.94, 6.86, 48.44], [1.24, 4.18, 47.98], [-0.1, 4.17, 46.34], [2.13, 12.24, 45.87], [0.17, 4.17, 42.87], [2.42, 12.2, 42.35], [1.0, 6.88, 40.79], [-2.45, 6.86, 40.27], [1.25, 6.85, 37.27], [-2.2, 6.82, 36.75], [-3.61, 6.88, 35.19], [-1.36, 4.17, 34.67], [-2.78, 7.39, 31.72], [-1.34, 4.74, 30.35], [-1.06, 3.67, 28.57], [0.66, 7.27, 28.97], [-0.94, 1.49, 48.44], [-4.46, 6.86, 47.98], [-0.1, 14.92, 46.34], [2.13, 6.86, 45.87], [0.17, 14.91, 42.87], [2.42, 6.82, 42.35], [1.0, 1.51, 40.79], [3.25, 9.55, 40.27], [-4.45, 9.54, 37.27], [3.5, 9.51, 36.75], [2.09, 9.57, 35.19], [4.34, 6.86, 34.67], [2.67, 10.07, 31.74], [5.39, 7.85, 31.75], [3.56, 7.02, 31.11], [0.01, 0.34, 28.66], [-0.94, 12.23, 48.44], [1.24, 9.55, 47.98], [-0.1, 9.55, 46.34], [-3.57, 9.55, 45.87], [0.17, 9.54, 42.87], [-3.28, 9.51, 42.35], [1.0, 12.26, 40.79], [-2.45, 12.23, 40.27], [1.25, 12.23, 37.27], [-2.2, 12.2, 36.75], [2.09, 4.2, 35.19], [-1.36, 9.55, 34.67], [2.01, 3.93, 31.29], [-0.78, 10.11, 31.29], [-1.8, 9.74, 29.44], [-0.09, 12.88, 29.66]], "relaxed_positions_A": [[-2.0, 12.61, 7.56], [-2.69, 11.06, 7.9], [-2.77, 9.26, 7.77], [2.95, 5.98, 8.76], [-0.22, 4.13, 8.81], [-4.13, 8.95, 9.04], [-1.53, 8.94, 9.18], [-1.49, 10.8, 9.23], [4.38, 7.2, 9.08], [1.48, 2.97, 8.83], [1.4, 7.17, 8.97], [-2.92, 9.21, 10.38], [0.07, 0.91, 10.1], [0.06, 15.05, 10.25], [-2.83, 11.1, 10.53], [2.86, 4.9, 10.51], [0.0, 5.12, 10.48], [0.01, 1.99, 11.77], [-2.85, 7.97, 11.87], [-1.41, 13.12, 11.8], [1.42, 5.05, 11.79], [1.26, 6.92, 11.79], [1.56, 3.14, 11.82], [4.46, 6.94, 11.82], [-1.56, 11.19, 11.88], [0.0, 13.21, 13.08], [2.85, 4.93, 13.08], [-2.85, 11.08, 13.23], [0.0, 15.12, 13.23], [0.0, 0.9, 13.38], [-2.85, 9.18, 13.38], [2.85, 6.05, 14.66], [0.0, 12.09, 14.66], [-4.28, 9.07, 14.66], [-1.43, 9.07, 14.66], [-1.58, 10.98, 14.66], [4.43, 7.16, 14.66], [1.58, 2.91, 14.66], [1.27, 7.16, 14.66], [-2.85, 9.18, 15.93], [0.0, 8.96, 15.93], [0.0, 7.05, 16.08], [-2.85, 11.08, 16.08], [2.85, 4.93, 16.23], [0.0, 13.21, 16.23], [0.0, 10.08, 17.51], [-2.85, 8.06, 17.51], [-1.43, 13.1, 17.51], [1.43, 5.04, 17.51], [1.27, 6.95, 17.51], [1.58, 3.13, 17.51], [4.43, 6.95, 17.51], [-1.58, 11.19, 17.51], [0.0, 5.15, 18.78], [2.85, 4.93, 18.78], [-2.85, 11.08, 18.93], [0.0, 7.05, 18.93], [0.0, 8.96, 19.08], [-2.85, 9.18, 19.08], [2.85, 6.05, 20.36], [0.0, 4.03, 20.36], [-4.28, 9.07, 20.36], [-1.43, 9.07, 20.36], [-1.58, 10.98, 20.36], [4.43, 7.16, 20.36], [1.58, 2.91, 20.36], [1.27, 7.16, 20.36], [-2.85, 9.18, 21.63], [0.0, 0.9, 21.63], [0.0, 7.05, 21.78], [-2.85, 11.08, 21.78], [2.85, 4.93, 21.93], [0.0, 5.15, 21.93], [0.0, 2.03, 23.2], [-2.84, 7.98, 23.14], [-1.41, 13.11, 23.22], [1.42, 5.05, 23.22], [1.24, 6.92, 23.22], [1.59, 3.14, 23.21], [4.46, 6.93, 23.22], [-1.55, 11.21, 23.19], [-0.01, 5.09, 24.53], [2.87, 4.93, 24.52], [-2.81, 11.13, 24.59], [-0.03, 6.95, 24.77], [-0.02, 1.0, 24.89], [-2.82, 9.24, 24.61], [2.9, 5.96, 26.26], [-0.0, 4.0, 26.14], [-4.14, 9.04, 25.83], [-1.56, 8.92, 25.92], [-1.43, 10.88, 26.04], [4.36, 7.24, 26.02], [1.59, 2.89, 26.03], [1.35, 7.15, 26.02], [-2.91, 9.18, 27.19], [-2.7, 11.03, 27.35], [2.96, 4.65, 27.73], [-2.0, 4.55, 7.56], [3.01, 11.06, 7.9], [2.93, 9.26, 7.77], [-2.75, 5.98, 8.76], [-0.22, 12.19, 8.81], [1.57, 8.95, 9.04], [4.17, 8.94, 9.18], [-1.49, 2.74, 9.23], [-1.32, 7.2, 9.08], [1.48, 11.03, 8.83], [-4.3, 7.17, 8.97], [2.78, 9.21, 10.38], [0.07, 8.97, 10.1], [0.06, 6.99, 10.25], [2.87, 11.1, 10.53], [-2.84, 4.9, 10.51], [0.0, 13.18, 10.48], [0.01, 10.05, 11.77], [2.85, 7.97, 11.87], [-1.41, 5.06, 11.8], [1.42, 13.11, 11.79], [-4.44, 6.92, 11.79], [1.56, 11.2, 11.82], [-1.24, 6.94, 11.82], [-1.56, 3.13, 11.88], [0.0, 5.15, 13.08], [-2.85, 4.93, 13.08], [2.85, 11.08, 13.23], [0.0, 7.05, 13.23], [0.0, 8.96, 13.38], [2.85, 9.18, 13.38], [-2.85, 6.05, 14.66], [0.0, 4.03, 14.66], [1.43, 9.07, 14.66], [4.28, 9.07, 14.66], [-1.58, 2.91, 14.66], [-1.27, 7.16, 14.66], [1.58, 10.98, 14.66], [-4.43, 7.16, 14.66], [2.85, 9.18, 15.93], [0.0, 0.9, 15.93], [0.0, 15.12, 16.08], [2.85, 11.08, 16.08], [-2.85, 4.93, 16.23], [0.0, 5.15, 16.23], [0.0, 2.02, 17.51], [2.85, 8.06, 17.51], [-1.43, 5.04, 17.51], [1.43, 13.1, 17.51], [-4.43, 6.95, 17.51], [1.58, 11.19, 17.51], [-1.27, 6.95, 17.51], [-1.58, 3.13, 17.51], [0.0, 13.21, 18.78], [-2.85, 4.93, 18.78], [2.85, 11.08, 18.93], [0.0, 15.12, 18.93], [0.0, 0.9, 19.08], [2.85, 9.18, 19.08], [-2.85, 6.05, 20.36], [0.0, 12.09, 20.36], [1.43, 9.07, 20.36], [4.28, 9.07, 20.36], [-1.58, 2.91, 20.36], [-1.27, 7.16, 20.36], [1.58, 10.98, 20.36], [-4.43, 7.16, 20.36], [2.85, 9.18, 21.63], [0.0, 8.96, 21.63], [0.0, 15.12, 21.78], [2.85, 11.08, 21.78], [-2.85, 4.93, 21.93], [0.0, 13.21, 21.93], [-0.01, 10.04, 23.26], [2.85, 7.94, 23.1], [-1.43, 5.04, 23.22], [1.42, 13.12, 23.21], [-4.45, 6.95, 23.21], [1.55, 11.2, 23.14], [-1.26, 6.92, 23.22], [-1.58, 3.14, 23.17], [0.01, 13.19, 24.53], [-2.87, 4.91, 24.5], [2.82, 11.08, 24.5], [-0.02, 15.08, 24.74], [-0.03, 8.88, 24.88], [2.86, 9.15, 24.57], [-2.99, 5.99, 26.24], [0.2, 12.1, 26.14], [1.55, 8.91, 25.83], [4.11, 9.0, 25.85], [-1.6, 2.88, 25.93], [-1.38, 7.13, 26.05], [1.5, 10.75, 25.81], [-4.38, 7.28, 25.96], [2.8, 9.24, 27.25], [2.75, 11.11, 27.19], [1.82, 12.63, 27.38], [-0.95, 6.87, 48.45], [1.23, 4.18, 47.99], [-0.11, 4.18, 46.35], [2.12, 12.24, 45.88], [0.16, 4.17, 42.88], [2.41, 12.2, 42.36], [0.99, 6.89, 40.8], [-2.46, 6.87, 40.28], [1.24, 6.86, 37.28], [-2.2, 6.83, 36.76], [-3.62, 6.89, 35.2], [-1.37, 4.18, 34.68], [-2.76, 7.39, 31.77], [-1.39, 4.76, 30.34], [-1.04, 3.67, 28.59], [0.72, 7.19, 28.99], [-0.95, 1.49, 48.45], [-4.47, 6.87, 47.99], [-0.11, 14.93, 46.35], [2.12, 6.87, 45.88], [0.16, 14.92, 42.88], [2.41, 6.83, 42.36], [0.99, 1.52, 40.8], [3.24, 9.55, 40.28], [-4.46, 9.55, 37.28], [3.5, 9.52, 36.76], [2.08, 9.58, 35.2], [4.33, 6.87, 34.68], [2.67, 10.08, 31.76], [5.39, 7.82, 31.76], [3.56, 7.03, 31.08], [0.01, 0.37, 28.69], [-0.95, 12.24, 48.45], [1.23, 9.56, 47.99], [-0.11, 9.55, 46.35], [-3.58, 9.55, 45.88], [0.16, 9.55, 42.88], [-3.29, 9.52, 42.36], [0.99, 12.27, 40.8], [-2.46, 12.24, 40.28], [1.24, 12.23, 37.28], [-2.2, 12.2, 36.76], [2.08, 4.2, 35.2], [-1.37, 9.55, 34.68], [1.99, 3.91, 31.31], [-0.79, 10.13, 31.3], [-1.74, 9.72, 29.44], [-0.04, 12.9, 29.7]], "largest_force_eV_per_A": 0.054}, "notes_on_the_results": {"warnings": ["MgAl₂O₄'s bare levels, and so the dipole, are those of its partly filled plane, and may be far from a real surface's. So may the line-up, where the crystals hardly bond.", "The joined cell has rearranged, moving an atom of S in CsS by 1.9 Å, and another search could end elsewhere.", "The calculated cell of CsS differs in shape from its measured one by over 5%, so the fit and the strains may not be the real crystal's."]}, "run_times": ["structure search with the learned potential PET-MAD and D3 (244 atoms): 1,106 s on 16 vCPUs (AMD EPYC).", "r²SCAN+rVV10 potentials and edges of a bulk crystal in our DFT code, 2 runs (4 to 14 atoms): 4 to 5 s each on 16 vCPUs (AMD EPYC).", "HSE06 band edges of a bulk crystal in our DFT code, 2 runs (4 to 14 atoms): 7 to 11 s each on 16 vCPUs (AMD EPYC, Intel Xeon).", "r²SCAN+rVV10 relaxation of a slab in our DFT code, 3 runs (48 to 244 atoms): 74 to 361 s each on 16 vCPUs (AMD EPYC, Intel Xeon).", "r²SCAN+rVV10 single point of a slab in our DFT code, 3 runs (48 to 244 atoms): 18 to 186 s each on 16 vCPUs (Intel Xeon)."]}